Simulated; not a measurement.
{"step": "NbCl5* → NbCl4* + Cl*", "covered_by": "Si*, 21 in the cell, or 13.7 a nm²", "face": "NbSi₂(10-12)", "about": "Part of a network of reactions for the thermal atomic layer deposition of NbSi2 on itself. The slab was cut from the crystal at rev-vdW-DF2's lattice (a = 4.810, c = 6.607 Å), and is 7.6 Å thick, with its lowest 52% of atoms held and Si outermost. In rev-vdW-DF2 it had the lowest surface energy, by only 1 to 3%, of 24 endings of 6 low-index faces that aren't polar, each in its smallest cell, at chemical potentials midway between those of the film's equilibria with its two neighbouring solids. In rev-vdW-DF2's tests of this slab with Cl, CO and an adatom, a finer k-mesh than the energies' moved an energy of adsorption by up to 0.006 eV (0.5%), a wider cell (where the site was the same) by 0.01 eV (1.0%), and more held layers by 0.03 eV (2.5%), where the percentages are of those energies' mean size.", "method": "Plane-wave PAW DFT in our DFT code. rev-vdW-DF2 made the structures and vibrations, from starts that learned potentials proposed, and r²SCAN+rVV10, optB88-vdW and RPBE are single points on those structures. optB88-vdW is close kin to rev-vdW-DF2, so their agreement shows little. RPBE has no dispersion, so it binds large fragments too weakly, to the slab and to each other. A star marks what is adsorbed. Energies are electronic, with no zero-point energy unless they say so. PET-MAD ran with D3 dispersion. The slab is Nb27Si60, with its lowest 45 atoms held, in a cell of 1.53 nm² by 27.5 Å, with a dipole correction. Its k-mesh is 2×2 shifted for structures and 3×3 shifted for energies, which are extrapolated from a Gaussian smearing of 0.2 eV. Each energy had a search for lower electronic states. rev-vdW-DF2's also tested for a magnet, and the other methods have spin only where it found one. In a bond or a structure the slab's atoms are marked (s) and the layer's (l), and z is from the slab's highest atom under the layer alone. Atoms count as bonded within 1.22 times the sum of their covalent radii plus 0.1 Å, and hollows of different stacking aren't told apart. Wavenumbers are with the slab held still, so by the reduced mass the stretch of a bond to one of its atoms is too low, by up to about half where that atom is much the lighter. The layer is held still too, so the stretch of a heavy atom's bond to one of its light atoms can be several times too low. The layer serves as the surface. Its atoms stay near their places in the lowest arrangement found in which all touch the slab, and none of the slab's moves by over about 1.8 Å. Each energy is taken against that layer alone. Whatever the equation names is added to the whole layer. Whether such a layer would form, or last at a process's temperature, isn't tested here. Each reactant and product is at its lowest found, in a cell of its own with the whole layer.", "the_layer_alone_in_rev-vdW-DF2": {"copies_by_their_bonds": {"Si to 1 Nb and 1 Si": 9, "Si to 1 Si": 4, "Si to 2 Nb and 2 Si": 2, "Si to 1 Nb and 3 Si": 2, "Si to 1 Nb and 2 Si": 2, "Si to 2 Nb and 1 Si": 1, "Si to 2 Si": 1}, "contacts_of_bonding_length_between_copies": {"Si–Si": 29}}, "search": "The learned potential PET-MAD began 18 scans and 40 guesses with the bonds half made, and refined the lowest. DFT tried 3 of its lowest paths, and a lower one may exist. Moves between sites are taken to be faster than the step.", "known_errors": ["Against 15 barriers of small molecules on Ru, Rh, Ir and NiAl, derived from measurements (three are those of functionals that match molecular beams, one of them RPBE), the mean absolute error was 0.41 eV (46% of the mean size) in rev-vdW-DF2, 0.50 (55%) in r²SCAN+rVV10, 0.35 (39%) in optB88-vdW and 0.16 (18%) in RPBE. On average rev-vdW-DF2 put the 7 from the gas 0.56 eV (77%) too low, the 5 splittings on the surface 0.29 eV (31%) too low and the 3 recombinations 0.28 eV (22%) too high. In rev-vdW-DF2, 29 differences between them of over 0.2 eV (0.87 on average) were 58% off, and 86% had the right sign. So rev-vdW-DF2 missed our pass mark (0.2 eV and 25%, with differences under 50% off and 85% right in sign). RPBE met it. Trends between faces are barely tested. No measured case had a halogen, a precursor or a large ligand, or was on Mo or a silicide.", "In all 26 whole reactions that were checked against tabulated enthalpies (of metal halides, carbonyls and RuO₄), all four methods put the way from the gaseous precursor to the film too far uphill, by a mean 1.6 to 1.9 eV a molecule (47% to 57% of the mean size). Their spread doesn't show this error, and how it's shared among the steps is unknown.", "That check is of clean faces. Among spectators only two values were checked, water's binding among O on Ru and CO's barrier to burning among O on Rh (with 0.44 of a layer, against the measured 0.5), and the mean absolute error was 0.18 eV (20% of the mean size) in rev-vdW-DF2, 0.33 (37%) in r²SCAN+rVV10, 0.18 (21%) in optB88-vdW and 0.27 (30%) in RPBE. These are too few for a pass.", "A lower arrangement may exist. A fragment that is no step's reactant has seldom had such a start.", "Of 161 random states and tops on covered faces, a search twice as long from another seed found one lower by over 0.1 eV for 29 (18%), by 1.12 eV at most, and only a higher one for 25. It found one for 1 of the 2 that had none.", "In 14 random cases with no spin in the narrower cells, VASP's r²SCAN+rVV10 gave the saddles' heights over their two ends within 0.008 eV of this program's on average (1.0% of their mean size), and 0.04 eV at worst."], "outcome": "The top is a saddle that was converged on DFT's forces, with a negative curvature along its mode. DFT relaxations from its two sides gave the structures before and after it. Those could stop at 0.05 eV/Å, so either may be a shelf and no true minimum.", "top_above_the_reactants_eV": {"covered": {"rev-vdW-DF2": 0.11, "r²SCAN+rVV10": 0.25, "optB88-vdW": 0.06, "RPBE": 0.12, "range": "0.19 eV, 141% of their mean size (0.19 eV without RPBE)"}, "clean": {"rev-vdW-DF2": 0.36, "r²SCAN+rVV10": 0.08, "optB88-vdW": 0.25, "RPBE": 0.33}}, "top_above_the_free_molecule_eV": {"covered": {"rev-vdW-DF2": -1.4, "r²SCAN+rVV10": -1.45, "optB88-vdW": -1.61, "RPBE": -0.28, "range": "1.33 eV, 112% of their mean size (0.21 eV without RPBE)", "signs": "agree"}, "clean": {"rev-vdW-DF2": -2.22, "r²SCAN+rVV10": -2.57, "optB88-vdW": -2.19, "RPBE": -0.52}}, "rise_of_the_top_from_the_clean_face_eV": {"rev-vdW-DF2": 0.81, "r²SCAN+rVV10": 1.12, "optB88-vdW": 0.58, "RPBE": 0.24, "range": "0.88 eV, 128% of their mean size (0.54 eV without RPBE)", "signs": "agree"}, "rates": {"about": "By transition-state theory, at kT/h over the highest in free energy of the top and the two sides, with no tunnelling, diffusion or count of equivalent paths. Where two fragments meet, a constant is per site, and is to be multiplied by both coverages. The adsorbate's atoms vibrate harmonically on a rigid slab, with imaginary modes and those under 50 cm⁻¹ raised to that, which understates the entropy of what is loosely bound. They leave out the layer's own vibrations and the entropy of its arrangements. The products apart have no energy here, so no rise to them is counted.", "°C": [200, 300, 400], "forward": {"rev-vdW-DF2_zero_point_change_to_the_top_eV": -0.01, "rev-vdW-DF2_prefactor_over_the_top_at_300_°C_per_s": "2.8e+12", "log10_rate_constant_per_s": {"rev-vdW-DF2": [11.3, 11.5, 11.7], "r²SCAN+rVV10": [9.8, 10.3, 10.6], "optB88-vdW": [11.9, 12.0, 12.1], "RPBE": [11.2, 11.4, 11.6], "range": [2.1, 1.7, 1.5], "range_without_RPBE": [2.1, 1.7, 1.5]}}, "from_the_gas": {"about": "Of an ideal gas that is trapped at every collision, and then either leaves or takes this step, on 15 sites a nm².", "collisions_per_site_and_s_at_10_Pa": [4900.0, 4500.0, 4100.0], "log10_chance_per_collision": {"rev-vdW-DF2": [0.0, 0.0, 0.0], "r²SCAN+rVV10": [0.0, 0.0, 0.0], "optB88-vdW": [0.0, 0.0, 0.0], "RPBE": [-1.9, -2.2, -2.4], "range": [1.9, 2.2, 2.4], "range_without_RPBE": [0.0, 0.0, 0.0]}}}, "in_rev-vdW-DF2": {"apart": {"NbCl5*": "Nb to 1 Si; Cl to 1 Si", "Cl*": "Cl to 1 Si"}, "along_the_path": {"before": {"eV_against_the_top_on_the_structures_mesh": -0.02, "parting_Nb1–Cl4_Å": 2.88, "bonded": "Nb to 1 Si; Cl to 1 Si"}, "top": {"eV_against_the_top_on_the_structures_mesh": 0.0, "parting_Nb1–Cl4_Å": 3.26, "bonded": "Nb to 1 Si; Cl to 1 Si"}, "after": {"eV_against_the_top_on_the_structures_mesh": -0.62, "parting_Nb1–Cl4_Å": 5.5, "bonded": "Nb to 3 Si; Cl to 1 Si (×2)"}}, "at_the_top": {"bonds_to_the_slab_Å": {"Nb1–Si(l)": [2.73], "Cl4–Si(l)": [2.16]}, "own_bonds_Å": {"Nb1–Cl2": 2.34, "Nb1–Cl3": 2.3, "Nb1–Cl5": 2.33, "Nb1–Cl6": 2.26}, "bader_charge_e": -0.74, "bader_charges_e": {"Nb1": 1.97, "Cl2": -0.54, "Cl3": -0.47, "Cl4": -0.72, "Cl5": -0.52, "Cl6": -0.46}, "work_function_eV": {"the_layer_alone": 4.68, "with_it": 5.01}, "wavenumbers_cm-1": "25i 24 34 50 58 73 80 94 100 126 135 145 149 286 319 361 374 413", "structure_Å": "Nb1 0.00 0.00 5.08; Cl2 1.92 0.93 4.13; Cl3 1.18 -1.16 6.69; Cl4 1.32 -2.57 3.57; Cl5 -1.88 -1.35 5.29; Cl6 -0.91 1.91 5.87; Si(l) -0.76 -0.11 2.46; Si(l) 0.76 -1.79 1.63"}}, "doubts": ["Some of these results are doubtful; see the notes after them."], "notes_on_the_results": {"doubts": ["In NbCl5* one Nb–Cl bond is 2.93 Å, against another's 2.27, so that ligand has nearly left.", "On PET-MAD 14 of 112 starts of NbCl5* on the clean face broke up, so it may split as it lands. Its state is only the lowest that stayed whole.", "Cl* moves an atom of the slab or the layer by 1.18 Å, so it doesn't simply lie on the face as that was cut.", "The top moves an atom of the slab or the layer by 0.82 Å, so it doesn't simply lie on the face as that was cut.", "The clean face's top moves an atom of the slab by 1.15 Å, so it doesn't simply lie on the face as that was cut."]}, "run_times": ["a search for a fragment's layers with the learned potential PET-MAD (120 atoms): 4,608 s on 16 vCPUs (AMD EPYC).", "anneals by molecular dynamics, and relaxations with a learned potential, and not DFT (108 atoms): 109 s on one shared H100.", "relaxations with a learned potential, and not DFT (108 atoms): 1 s on one shared H100.", "rev-vdW-DF2 relaxation of a slab in our DFT code, 5 runs (108 atoms): 69 to 102 s each on 16 vCPUs (AMD EPYC).", "rev-vdW-DF2 single point on a slab in our DFT code, with a search for lower electronic states, 4 runs (108 to 114 atoms): 25 to 371 s each on 16 vCPUs (AMD EPYC).", "a search for a fragment's poses with the learned potential PET-MAD (114 atoms): 2,051 s on 16 vCPUs (Intel Xeon).", "a search for a step's saddles with the learned potential PET-MAD (114 atoms): 1,137 s on 16 vCPUs (AMD EPYC).", "rev-vdW-DF2 search for a saddle and its ends in our DFT code, with the learned potential PET-MAD choosing the steps (114 atoms): 1,377 s on 16 vCPUs (Intel Xeon).", "r²SCAN+rVV10 single point on a slab in our DFT code, with a search for lower electronic states, 2 runs (108 to 114 atoms): 197 to 526 s each on 16 vCPUs (AMD EPYC, Intel Xeon).", "optB88-vdW single point on a slab in our DFT code, with a search for lower electronic states, 2 runs (108 to 114 atoms): 118 to 140 s each on 16 vCPUs (Intel Xeon).", "RPBE single point on a slab in our DFT code, with a search for lower electronic states, 2 runs (108 to 114 atoms): 53 to 109 s each on 16 vCPUs (AMD EPYC, Intel Xeon).", "rev-vdW-DF2 force constants of an adsorbate by finite differences in our DFT code (114 atoms): 1,206 s on 16 vCPUs (Intel Xeon)."]}